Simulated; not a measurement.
{"compound": "Fe2(CO)6(S2)", "formula": "C6Fe2O6S2", "g_per_mol": 343.9, "ligands_with_charges_guessed_from_their_bond_lengths": {"CO": "[C-]#[O+], bound by 1 C", "S2": "S=S, bound by 2 S to 2 metal atoms"}, "crystal": "The start is a measured structure (at 180 K, Farrugia et al., 2012, doi:10.1021/om2011744; COD 4077981). As it's used here, it's in P-1 and is made of molecules, with 2 C6Fe2O6S2 in a primitive cell.", "method": "Plane-wave PAW DFT in VASP 6.6.1, at 520 eV, without spin–orbit coupling. rev-vdW-DF2 relaxed the crystal, with its cell and in its starting symmetry unless a mode at Γ proved clearly unstable, and the free molecule. r²SCAN-D4, r²SCAN+rVV10 and, in all but the dearest crystals, PBE0-D4 are single points on those structures. The compound is taken to stay this crystal and to evaporate whole: melting, other crystal forms, the loss of a ligand and decomposition weren't calculated, so a value doesn't show that it can be sublimed. Each molecule is in a cube that keeps it over 9 Å from its images, with a dipole correction. The crystal's k-mesh is 3×2×2 for its energies, in a primitive cell of 6.5×7.6×11.3 Å. PBE0's exact exchange is cut off at 7 Å in both phases. No larger or smaller molecule was tried in the vapour. Every method shares rev-vdW-DF2's harmonic vibrations. The crystal has no thermal expansion or disorder, which overstates the entropy of sublimation and the pressure. The gas is ideal, with one conformer and any mirror image. Above its melting point the real pressure is the liquid's, which is lower. The vibrations come from finite differences, of 0.015 Å in the gas and 0.015 Å in the crystal, in a cell of 96 atoms at one k-point, with Phonopy and no dipole–dipole correction. Imaginary modes count as real, and none as under 8 cm⁻¹.", "known_errors": ["In a check against measurements, rev-vdW-DF2 met our marks for enthalpies and temperatures, but missed our mark for changes between like compounds. They're mostly halides, carbonyls, cyclopentadienyls and β-diketonates, with no amide or alkoxide. Some vibrations, single points and gases' shapes were redone after its first scores.", "On 69 measured crystals the enthalpy's mean error was 13% in rev-vdW-DF2, 13% in r²SCAN-D4, 19% in r²SCAN+rVV10 and 11% in PBE0-D4, with biases of +8%, +3%, +17% and +3%. Part of that is the measurements', as two of one compound differ by 13% on average, in the 39 that have several. In rev-vdW-DF2 the change between 92 like pairs was off by 14 kJ/mol (81% of its mean size), with the right sign in 40 of the 53 changes of 10 kJ/mol or more.", "On 29, the kelvins at which a measured pressure is reached were off by 8%, 12%, 8% and 12%, in that order of methods, and the pressures by a mean 1.0, 1.6, 1.0 and 1.7 powers of ten. For the 16 metal-organics, hypothetical packings included, log10 of the calculated pressure over the measured one averaged +1.2, +1.9, +0.1 and +2.4, and 9 M(acac)3's entropies of sublimation were 12 to 20% too high, which r²SCAN+rVV10's high enthalpies offset.", "Hypothetical packings were off by 24% in 25 enthalpies and 15% in 6 temperatures, in rev-vdW-DF2. The worst temperature, ZrBr4's, was off by -44%.", "A second DFT program, our DFT code, repeated 44 early crystals' static energies on the same structures. It differed by a mean 1.5% in r²SCAN+rVV10, but was always lower in rev-vdW-DF2: by 4 to 7% for compounds with carbon, and by up to 18% for halides.", "In small crystals, 680 eV (six tested) or finer grids (five) moved the static energies by 0.6% at most. Another 3 Å on the least vacuum and the mesh's least repeat (eleven) moved them by up to 0.3%, or 2% in SbI3. A larger cell for the vibrations moved six crystals' entropies by up to 1.6%, and their lowest optical modes by up to 7%, but in 39 whose first cell had forces of over 0.04 eV/Å it moved the entropy by up to 6%, and in 17 of those a low mode by 10 to 58%. ", "For a random 30 early molecules of over 35 atoms, a longer search of the gas's shapes, from another seed, gained at most 0.6 kJ/mol (0.3% of the static energy). "], "spin": {"net_unpaired_electrons": "0", "about": "No other spin of the crystal's own molecule was calculated."}, "sublimation": [{"change": "Fe2(CO)6(S2), crystal → Fe2(CO)6(S2), gas", "static_energy_kJ_per_mol": {"rev-vdW-DF2": 86.9, "r²SCAN-D4": 87.0, "r²SCAN+rVV10": 97.5, "PBE0-D4": 88.6, "range": "10.6 kJ/mol, 12% of their mean size"}, "enthalpy_at_298_K_kJ_per_mol": {"rev-vdW-DF2": 82.1, "r²SCAN-D4": 82.2, "r²SCAN+rVV10": 92.8, "PBE0-D4": 83.8, "range": "10.7 kJ/mol, 13% of their mean size"}, "entropy_at_298_K_and_1_bar_J_per_mol_K": 214, "zero_point_change_kJ_per_mol": -3.0}], "vapour_pressure_over_the_crystal": {"°C": [-25, 25, 75], "log10_Pa": {"r²SCAN-D4": [3.8], "r²SCAN+rVV10": [-3.4, -0.1, 2.3], "PBE0-D4": [-1.5, 1.5, 3.6]}, "K_at_which_it_is_133_Pa_(1_Torr)": {"rev-vdW-DF2": 305, "r²SCAN-D4": 305, "r²SCAN+rVV10": 345, "PBE0-D4": 311, "range": "40 K, 13% of their mean size"}}, "parts_of_the_first_static_energy_kJ_per_mol": {"parting_the_rigid_molecules_in_rev-vdW-DF2": 87.9, "their_relaxing_in_the_gas_in_rev-vdW-DF2": -1.0, "the_D4_term_of_r²SCAN-D4": 54.7, "the_D4_term_of_PBE0-D4": 99.3}, "in_rev-vdW-DF2": {"mean_bonds_Å": {"measured": {"Fe–C": 1.8, "Fe–S": 2.236, "Fe to Fe (bridged, and perhaps no bond)": 2.555}, "relaxed_crystal": {"Fe–C": 1.768, "Fe–S": 2.237, "Fe to Fe (bridged, and perhaps no bond)": 2.549}, "gas": {"Fe–C": 1.769, "Fe–S": 2.238, "Fe to Fe (bridged, and perhaps no bond)": 2.549}}, "crystal": {"density_g_per_cm3": 2.141, "short_contacts_between_molecules_Å": {"S···O": 2.91, "S···S": 3.62, "O···C": 3.13, "Fe···O": 3.88}, "lowest_optical_modes_at_Γ_cm-1": "28 32 45 49 57 57 59 64 66 72 74 75", "space_group": "P-1", "hall_symbol": "-P 1", "cell_Å_and_degrees": [6.487, 7.646, 11.322, 85.025, 75.742, 78.873], "fractional_sites": "Fe 0.7939 0.6785 0.7636; Fe 0.6382 0.0038 0.7213; S 0.7411 0.7924 0.5818; S 0.9762 0.8718 0.6432; O 0.0753 0.3327 0.7068; O 0.8843 0.7214 0.9997; O 0.3906 0.5425 0.8601; O 0.6795 0.1603 0.9393; O 0.5852 0.3434 0.5803; O 0.1866 0.9687 0.8209; C 0.9656 0.4705 0.7291; C 0.8482 0.7042 0.9065; C 0.5507 0.5973 0.8239; C 0.6649 0.0962 0.8531; C 0.6060 0.2071 0.6343; C 0.3654 0.9847 0.7815"}, "gas": {"Fe2(CO)6(S2)": {"search": "The learned potential OrbMol-v2 relaxed 32 shaken starts, with any groups turned, and no other isomer tried. DFT relaxed the shape that it has in the crystal's start, and the potential's lowest. They ended within 0.3 kJ/mol.", "ligand_atoms_at_bonding_distance": "Fe has 3 C and 2 S (×2)", "dipole_D": 2.14, "symmetry_within_0.3_Å": {"symmetry_number": 2}, "lowest_modes_cm-1": "23 54 65 69 75 86 89 91 94 100 105 112", "structure_Å": "Fe 0.942 -0.856 -0.100; Fe -0.943 0.859 -0.052; S -0.688 -0.710 -1.626; S 0.677 0.789 -1.594; O 2.930 -2.639 -1.320; O 2.720 0.407 1.852; O -0.189 -2.789 1.783; O 0.201 2.698 1.917; O -2.939 2.700 -1.169; O -2.707 -0.497 1.848; C 2.139 -1.929 -0.855; C 2.011 -0.094 1.082; C 0.259 -2.018 1.040; C -0.252 1.964 1.140; C -2.145 1.968 -0.745; C -2.003 0.040 1.099"}}}, "run_times": ["r²SCAN single point on a molecule, to choose its spin, in VASP (16 atoms): 93 s on 16 vCPUs (AMD EPYC).", "rev-vdW-DF2 relaxation of a crystal and its cell in VASP (32 atoms): 1,365 s on 16 vCPUs (AMD EPYC).", "rev-vdW-DF2 force constants of a crystal by finite differences in VASP (96 atoms): 8,042 s on 16 vCPUs (AMD EPYC).", "phonons and free energies from the force constants, in Phonopy (32 atoms): 3 s on 4 vCPUs (AMD EPYC).", "single points on a crystal, up to r²SCAN+rVV10, in VASP (32 atoms): 424 s on 16 vCPUs (AMD EPYC).", "single points on a crystal, up to PBE0, in VASP (32 atoms): 7,125 s on 16 vCPUs (AMD EPYC).", "rev-vdW-DF2 single point on a molecule in its crystal's shape, in VASP (16 atoms): 93 s on 16 vCPUs (AMD EPYC).", "a search of a molecule's shapes, with the learned potential OrbMol-v2 (16 atoms): 49 s on 8 vCPUs (Intel Xeon).", "rev-vdW-DF2 relaxation of a molecule in VASP, 2 runs (16 atoms): 890 to 1,074 s each on 16 vCPUs (AMD EPYC).", "rev-vdW-DF2 force constants of a molecule by finite differences in VASP (16 atoms): 2,286 s on 16 vCPUs (AMD EPYC).", "single points on a molecule, up to r²SCAN+rVV10, in VASP (16 atoms): 291 s on 16 vCPUs (AMD EPYC).", "single points on a molecule, up to PBE0, in VASP (16 atoms): 198 s on 16 vCPUs (AMD EPYC)."]}